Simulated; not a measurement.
{"material": "amorphous P₀.₆Ga₀.₄O₂.₁ on 4H-SiC", "family": "amorphous insulators on GaN and silicon carbide", "design": {"channel": "4H-SiC", "host": "P", "guest": "Ga", "share": 0.4, "nitrogen": 0}, "what": "one cell of amorphous P₀.₆Ga₀.₄O₂.₁", "formula": "Ga15O80P23", "method": "Quenched from the melt with the learned potential PET-MAD, which also gave the vibrations, and relaxed with its cell in r²SCAN (our DFT code). The gap with vibrations is from one snapshot, so its difference from the gap at rest is noisy. A gap is at Γ. It passes over one filled level for every 20 anions, and up to as many empty ones that are spread over fewer than ten atoms. The optical permittivity is from r²SCAN in VASP.", "check_against_measurements": {"summary": "Barriers for holes were compared with 18 photoemission values from three groups, mostly of simple oxides on GaN. A change of insulator within one group's values was 0.63 eV off, against 1.03 eV for predicting no change, but among the metal oxides alone it was hardly better than predicting no change. Barriers for electrons failed the same check (1.6 eV off, no better than no change), and oxynitrides, the interface's own dipole and the other properties are unchecked.", "properties": {"barrier for holes": {"bar": "missed, with an error in a change of 0.63 eV, where 0.5 was allowed and predicting no change gives 1.03", "least_change_taken_as_resolved": "0.65 eV"}}, "failed": {"barrier for electrons": "an error in a change of 1.63 eV, against a bar of 0.50 and 1.60 for predicting no change"}}, "known_limit": "Against 12 measured cases on GaN and SiC, ten of this method's conduction edges were within about 0.8 eV, as often high as low. MgO's was about 3 eV too low, and that of an oxide of Al and Ti 1.5 eV too high. So a change in the barrier for electrons between insulators was no better than predicting none.", "caveats": ["By our own rule, a cell is partly crystallised if its cations' strongest Bragg peak is over half a perfect crystal's. Glassy ones have 0.15 to 0.4 of it, and some lie between.", "The hybrid's gaps of these glasses can miss those of real films by about 2 eV either way. Silica's is 9.9 eV against a measured 8.9 (Afanas'ev and Stesmans, 2000), and MgO's barriers on GaN are 2.3 eV for holes and 0.1 for electrons, against a measured 1.2 and 2.8 (Supardan and colleagues, 2019)."], "quench_ps": 14.7, "partly_crystallised": false, "density_g_cm3": 2.61, "optical_permittivity_zz": 2.134, "gap_ev": {"r2scan": 4.606, "hse06": 5.797, "dielectric_dependent_pbe0": 8.918, "dielectric_dependent_pbe0_with_vibrations": 8.645}, "cations": {"Ga": {"anions_around": 4.333, "median_bond_angstrom": 1.862}, "P": {"anions_around": 4.0, "median_bond_angstrom": 1.532}}, "largest_force_left_ev_angstrom": 0.04, "structure_from_learned_potential": {"lattice_angstrom": [[12.497, 0.0, 0.0], [0.0, 12.497, 0.0], [0.0, 0.0, 12.497]], "sites_fractional": [["O", 0.7109, 0.5056, 0.1849], ["P", 0.6669, 0.4893, 0.6124], ["O", 0.3842, 0.1715, 0.369], ["O", 0.3886, 0.0509, 0.1078], ["O", 0.8384, 0.1437, 0.6251], ["O", 0.3016, 0.104, 0.924], ["Ga", 0.0837, 0.5308, 0.5667], ["Ga", 0.646, 0.9491, 0.6624], ["O", 0.0, 0.6187, 0.106], ["O", 0.3994, 0.4131, 0.7081], ["O", 0.608, 0.7386, 0.5066], ["P", 0.2228, 0.9193, 0.7321], ["P", 0.5952, 0.2999, 0.0059], ["O", 0.071, 0.185, 0.8814], ["P", 0.6679, 0.723, 0.607], ["Ga", 0.9431, 0.3192, 0.0833], ["Ga", 0.358, 0.3586, 0.0267], ["Ga", 0.0465, 0.5095, 0.0096], ["Ga", 0.9129, 0.1284, 0.4997], ["O", 0.2942, 0.5659, 0.7755], ["O", 0.6198, 0.3288, 0.8834], ["O", 0.1781, 0.6276, 0.5179], ["P", 0.7934, 0.1279, 0.735], ["O", 0.5424, 0.0409, 0.6402], ["Ga", 0.2629, 0.7643, 0.2523], ["O", 0.6408, 0.8047, 0.6975], ["O", 0.2903, 0.6488, 0.3527], ["P", 0.9098, 0.5622, 0.3843], ["P", 0.4303, 0.9336, 0.129], ["O", 0.99, 0.0258, 0.9513], ["O", 0.7356, 0.025, 0.7578], ["O", 0.904, 0.2031, 0.0053], ["O", 0.6931, 0.5151, 0.9804], ["O", 0.1425, 0.952, 0.6364], ["P", 0.0247, 0.9223, 0.601], ["Ga", 0.1469, 0.0567, 0.9273], ["O", 0.8651, 0.2576, 0.4205], ["O", 0.2453, 0.8014, 0.7164], ["O", 0.3212, 0.4608, 0.1271], ["O", 0.326, 0.4017, 0.8914], ["P", 0.2999, 0.1172, 0.045], ["P", 0.7936, 0.7543, 0.3048], ["O", 0.1639, 0.9426, 0.8357], ["O", 0.1141, 0.7438, 0.2252], ["O", 0.4775, 0.5318, 0.8518], ["O", 0.8833, 0.1437, 0.8188], ["O", 0.3065, 0.663, 0.1387], ["O", 0.0174, 0.805, 0.562], ["O", 0.8169, 0.8433, 0.3943], ["Ga", 0.9029, 0.7766, 0.6604], ["O", 0.2071, 0.2413, 0.4352], ["O", 0.5121, 0.6529, 0.0543], ["O", 0.7097, 0.2226, 0.7492], ["O", 0.0033, 0.5971, 0.309], ["O", 0.0698, 0.3792, 0.0615], ["O", 0.8278, 0.0469, 0.4051], ["O", 0.6439, 0.6063, 0.6612], ["O", 0.6538, 0.415, 0.7186], ["P", 0.2496, 0.5573, 0.1147], ["P", 0.7139, 0.3403, 0.7995], ["O", 0.3183, 0.9912, 0.7161], ["O", 0.0529, 0.5412, 0.7048], ["O", 0.1014, 0.6861, 0.8369], ["O", 0.9997, 0.0055, 0.5178], ["O", 0.4461, 0.8077, 0.3683], ["Ga", 0.2464, 0.6968, 0.8235], ["O", 0.3204, 0.2323, 0.0828], ["O", 0.7708, 0.4764, 0.5612], ["O", 0.6957, 0.3352, 0.0709], ["O", 0.7537, 0.94, 0.5569], ["O", 0.3125, 0.7649, 0.9255], ["O", 0.1881, 0.0746, 0.0751], ["O", 0.2562, 0.8664, 0.3628], ["O", 0.3809, 0.9518, 0.4963], ["O", 0.1916, 0.5614, 0.0079], ["P", 0.7418, 0.4612, 0.0813], ["P", 0.921, 0.3267, 0.3413], ["P", 0.1063, 0.295, 0.479], ["P", 0.3398, 0.2276, 0.4608], ["O", 0.3355, 0.861, 0.1607], ["O", 0.0441, 0.3394, 0.3735], ["Ga", 0.4126, 0.7461, 0.0195], ["P", 0.3539, 0.8539, 0.4348], ["O", 0.9143, 0.2896, 0.228], ["Ga", 0.5727, 0.8573, 0.3182], ["O", 0.0349, 0.2168, 0.5347], ["Ga", 0.4052, 0.0443, 0.6094], ["O", 0.9785, 0.536, 0.8865], ["O", 0.1582, 0.5486, 0.2056], ["O", 0.8611, 0.441, 0.0608], ["Ga", 0.5495, 0.5406, 0.9801], ["O", 0.6505, 0.9596, 0.3854], ["O", 0.8194, 0.3709, 0.8362], ["P", 0.9631, 0.1393, 0.9191], ["O", 0.7904, 0.7232, 0.5898], ["O", 0.8754, 0.4476, 0.3464], ["O", 0.8152, 0.6394, 0.3738], ["O", 0.9165, 0.6785, 0.7653], ["O", 0.3699, 0.5681, 0.5215], ["O", 0.3709, 0.3456, 0.4765], ["O", 0.5692, 0.4575, 0.5468], ["P", 0.0137, 0.6114, 0.7979], ["O", 0.5563, 0.1919, 0.0208], ["O", 0.5082, 0.391, 0.0301], ["O", 0.8722, 0.7568, 0.2193], ["P", 0.7601, 0.9513, 0.4365], ["O", 0.9458, 0.9188, 0.6972], ["P", 0.3749, 0.4793, 0.8083], ["Ga", 0.4262, 0.4418, 0.5677], ["O", 0.5153, 0.9458, 0.2144], ["O", 0.6744, 0.7561, 0.2814], ["O", 0.1336, 0.3948, 0.5426], ["P", 0.0639, 0.6365, 0.2055], ["O", 0.3257, 0.7601, 0.517], ["O", 0.3428, 0.1719, 0.5712], ["O", 0.9579, 0.5593, 0.4935], ["O", 0.475, 0.8836, 0.0277], ["P", 0.2907, 0.645, 0.4741]]}, "structure_after_r2scan": {"lattice_angstrom": [[12.666, 0.211, -0.09], [0.211, 12.112, 0.353], [-0.09, 0.353, 12.614]], "sites_fractional": [["O", 0.6997, 0.4869, 0.1784], ["P", 0.664, 0.4906, 0.6104], ["O", 0.4052, 0.2124, 0.3724], ["O", 0.3875, 0.039, 0.1124], ["O", 0.8696, 0.143, 0.6411], ["O", 0.297, 0.0929, 0.9255], ["Ga", 0.0891, 0.5214, 0.5725], ["Ga", 0.6423, 0.9639, 0.6468], ["O", 0.0001, 0.6069, 0.1181], ["O", 0.3975, 0.4158, 0.7116], ["O", 0.6206, 0.7629, 0.4833], ["P", 0.2171, 0.9251, 0.7272], ["P", 0.5993, 0.2839, 0.0033], ["O", 0.0565, 0.1798, 0.8838], ["P", 0.6676, 0.734, 0.591], ["Ga", 0.938, 0.3051, 0.0955], ["Ga", 0.3653, 0.3483, 0.0315], ["Ga", 0.0496, 0.497, 0.0251], ["Ga", 0.9162, 0.1323, 0.5017], ["O", 0.2921, 0.5709, 0.7805], ["O", 0.6245, 0.3114, 0.8799], ["O", 0.1861, 0.6138, 0.5201], ["P", 0.8, 0.1289, 0.7358], ["O", 0.5261, 0.0402, 0.6158], ["Ga", 0.2677, 0.7578, 0.2452], ["O", 0.6327, 0.8122, 0.6768], ["O", 0.2963, 0.6516, 0.3596], ["P", 0.9198, 0.5725, 0.3875], ["P", 0.4464, 0.9224, 0.1265], ["O", 0.9943, 0.0093, 0.9616], ["O", 0.7292, 0.0317, 0.7434], ["O", 0.9042, 0.1873, 0.0196], ["O", 0.689, 0.5079, 0.9749], ["O", 0.131, 0.9487, 0.6327], ["P", 0.0182, 0.91, 0.6011], ["Ga", 0.1438, 0.0486, 0.9294], ["O", 0.8713, 0.2794, 0.4404], ["O", 0.2524, 0.8052, 0.7215], ["O", 0.3227, 0.4383, 0.1372], ["O", 0.3315, 0.3981, 0.8961], ["P", 0.2959, 0.104, 0.0449], ["P", 0.8027, 0.7771, 0.302], ["O", 0.1589, 0.9466, 0.8284], ["O", 0.1224, 0.7408, 0.211], ["O", 0.4772, 0.5313, 0.849], ["O", 0.8643, 0.1274, 0.8414], ["O", 0.3089, 0.644, 0.1484], ["O", 0.0186, 0.7882, 0.5696], ["O", 0.8222, 0.8672, 0.3881], ["Ga", 0.9014, 0.7614, 0.6621], ["O", 0.2159, 0.2618, 0.4149], ["O", 0.5042, 0.6424, 0.054], ["O", 0.7231, 0.2362, 0.7323], ["O", 0.0162, 0.6096, 0.3197], ["O", 0.065, 0.361, 0.0838], ["O", 0.8211, 0.0761, 0.4026], ["O", 0.6296, 0.6155, 0.6355], ["O", 0.6613, 0.4344, 0.7302], ["P", 0.2512, 0.5406, 0.1265], ["P", 0.7188, 0.3415, 0.8032], ["O", 0.3032, 0.0051, 0.7033], ["O", 0.0669, 0.5261, 0.7108], ["O", 0.0964, 0.6841, 0.8299], ["O", 0.9832, 0.9905, 0.5117], ["O", 0.4435, 0.8345, 0.3932], ["Ga", 0.2404, 0.6996, 0.8334], ["O", 0.3112, 0.2215, 0.0788], ["O", 0.7661, 0.4773, 0.5605], ["O", 0.6988, 0.3173, 0.0657], ["O", 0.7516, 0.9548, 0.5485], ["O", 0.2952, 0.7629, 0.9415], ["O", 0.1884, 0.0578, 0.0763], ["O", 0.2573, 0.8807, 0.3301], ["O", 0.3311, 0.9814, 0.481], ["O", 0.1899, 0.5496, 0.0214], ["P", 0.737, 0.4481, 0.0777], ["P", 0.9192, 0.3371, 0.3464], ["P", 0.1108, 0.2913, 0.467], ["P", 0.3427, 0.2592, 0.4556], ["O", 0.3606, 0.8339, 0.1523], ["O", 0.0431, 0.3486, 0.368], ["Ga", 0.4069, 0.7473, 0.0245], ["P", 0.3346, 0.8766, 0.4237], ["O", 0.9029, 0.2883, 0.2419], ["Ga", 0.5784, 0.8554, 0.3453], ["O", 0.0555, 0.1907, 0.5079], ["Ga", 0.3888, 0.0534, 0.5937], ["O", 0.998, 0.5155, 0.8924], ["O", 0.1619, 0.5343, 0.2179], ["O", 0.8561, 0.4322, 0.0622], ["Ga", 0.5474, 0.5367, 0.9769], ["O", 0.6505, 0.9806, 0.3754], ["O", 0.8205, 0.3634, 0.8497], ["P", 0.9576, 0.127, 0.9304], ["O", 0.7882, 0.7239, 0.5874], ["O", 0.8798, 0.4649, 0.3387], ["O", 0.8298, 0.659, 0.3777], ["O", 0.9157, 0.6513, 0.7624], ["O", 0.3846, 0.6, 0.5384], ["O", 0.3543, 0.3827, 0.4768], ["O", 0.5683, 0.4448, 0.5558], ["P", 0.0215, 0.5951, 0.7994], ["O", 0.5613, 0.1733, 0.0226], ["O", 0.5121, 0.3782, 0.0253], ["O", 0.8797, 0.7805, 0.2179], ["P", 0.7585, 0.974, 0.4286], ["O", 0.9417, 0.9045, 0.6965], ["P", 0.3751, 0.4798, 0.8106], ["Ga", 0.426, 0.4556, 0.5736], ["O", 0.525, 0.9283, 0.215], ["O", 0.6855, 0.7735, 0.2804], ["O", 0.124, 0.3779, 0.5475], ["P", 0.0711, 0.6311, 0.209], ["O", 0.293, 0.782, 0.5065], ["O", 0.3402, 0.1963, 0.5654], ["O", 0.9625, 0.5525, 0.4981], ["O", 0.4848, 0.8842, 0.0212], ["P", 0.2906, 0.6557, 0.4794]]}, "run_times": ["r²SCAN and HSE06 on the channel's crystal in our DFT code (8 atoms): 8 s on 16 vCPUs (Intel Xeon).", "melt, quench and vibrations of the glass with PET-MAD, 6 runs (118 atoms): 2,053 to 2,282 s each on 4 vCPUs (AMD EPYC).", "r²SCAN relaxation of the glass in our DFT code, 6 runs (118 atoms): 238 to 796 s each on 16 vCPUs (AMD EPYC, Intel Xeon).", "levels of the glass in our DFT code, once with HSE06 and twice with dielectric-dependent PBE0, 6 runs (118 atoms): 282 to 841 s each on 16 vCPUs (AMD EPYC, Intel Xeon).", "melt and quench of the insulator on the channel with PET-MAD, 10 runs (285 atoms): 935 to 1,961 s each on 16 vCPUs (AMD EPYC).", "r²SCAN relaxation of the stack in our DFT code, 10 runs (381 atoms): 214 to 496 s each on 16 vCPUs (AMD EPYC, Intel Xeon)."]}